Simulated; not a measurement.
{"material": "YAl₀.₂₅In₀.₇₅O₃/KNbO₃ on SrTiO₃(001)", "family": "junctions of perovskite oxides", "design": {"substrate": "SrTiO3", "face": "001", "first": "YAl0.25In0.75O3", "second": "KNbO3"}, "junction": "YAl₀.₂₅In₀.₇₅O₃/KNbO₃ on SrTiO₃(001)", "structure": "perovskite", "substrate": "SrTiO₃", "face": "(001)", "method": {"program": "dft", "version": "0.2.0 for most permittivities and relaxations of superlattices", "settings": "PAW at 520 eV. Each layer is relaxed in r²SCAN as a strained bulk crystal. Its band edges are those of a dielectric-dependent hybrid, which is PBE0 with its share of exact exchange set once to the inverse of the layer's electronic permittivity in r²SCAN. r²SCAN adds the shifts from a finer k-mesh and from spin–orbit coupling. The potentials at the atoms of an r²SCAN superlattice line up the two layers, whose middles are held while the interfaces relax, and the barriers are the mean of its two interfaces'."}, "check_against_measurements": {"summary": "The barrier for holes was compared with five measured junctions (Schafranek et al., 2011; Treske et al., 2015; Baniecki et al., 2017; Kim et al., 2019; Hoffmann et al., 2026), which are too few for a verdict. Two of the five are photoemission values that their authors think 0.3 and 0.4 eV too small, and two more junctions were left out since laboratories disagree. Its mean error was 0.58 eV in a value, more than the measured values' mean size of 0.34 eV, and 0.43 eV in a change between two junctions, which beats predicting no change (0.73 eV) only through one of the five. Two barriers calculated as 1.1 eV were measured as 0.16 and 0.30 eV, and one calculated as −0.54 eV as 0.15 eV. HSE06, which hadn't been chosen beforehand, did better on the same five, with 0.37 eV in a value and 0.16 eV in a change. The barrier for electrons did worse than predicting no change, with a mean error of 1.2 eV on six junctions, whose values were derived from valence offsets and gaps, or from tunnelling fits that their authors call underestimates (Kim et al., 2017 and 2019; Cho et al., 2021). Alloys and the gaps are unchecked.", "properties": {"barrier for holes": {"bar": "missed, with too few cases, an error in a change of 0.43 eV, against a bar of 0.35 and 0.73 for predicting no change, and an error in a value of 0.58 eV, against a bar of 0.17", "least_change_taken_as_resolved": "0.75 eV"}}, "failed": {"barrier for electrons": "an error in a change of 0.83 eV, against a bar of 0.13 and 0.27 for predicting no change"}}, "warnings": "An alloy is one small ordered cell, the interfaces are undoped, and the atoms don't vibrate. Whether a layer could be grown, or would relax its strain, separate or take another structure, is untested. Each bulk layer keeps a centre of inversion, so a ferroelectric is calculated unpolarised. The superlattice's free planes can polarise. In five junctions with a titanate, barring their moves in the plane changed the r²SCAN line-up by up to 0.05 eV. Relaxed in the DFT code's r²SCAN, eleven alloys' lattice constants lay from 0.1% below to 0.8% above the interpolated ones, so an alloy's strains can be out by that much. Two B cations in equal amounts are in rock-salt order, whose gap may be far from a random alloy's. The layers share an AO plane at one interface and a BO₂ plane at the other, and the barriers are the mean of the two. Those planes leave no charge even where the cations' valences differ, so any electron gas is left out.", "definitions": "The barrier for electrons is the second layer's conduction edge less the first's, and that for holes is the first's valence edge less the second's. Of the four methods, the last is the result, and the only one that the check against measurements speaks of. The substrate only sets the lattice in the plane. Strain is positive under tension, against a lattice that in an alloy is interpolated linearly between calculated ones.", "barriers_from_the_first_layer_into_the_second_eV": {"r²SCAN": {"electrons": -2.44, "holes": 0.651}, "HSE06": {"electrons": -2.425, "holes": 0.645}, "dielectric-dependent hybrid": {"electrons": -2.573, "holes": 0.262}, "that hybrid with spin–orbit coupling": {"electrons": -2.613, "holes": 0.258}}, "calculated_alignment": "staggered (type II)", "layers": [{"material": "YAl₀.₂₅In₀.₇₅O₃", "is_an_ordered_model_of_an_alloy": true, "strains_along_the_cell_vectors_in_the_plane_percent": [-0.77, -0.77], "principal_strains_in_the_plane_percent": [-0.77, -0.77], "strain_along_the_growth_percent": 2.21, "mean_bonds_A": {"In–O": 2.155, "Al–O": 1.957}, "mean_B_O_B_angles_degrees": {"in the plane": 140.2, "across the plane": 137.5}, "electronic_permittivity_r2scan": 4.11, "share_of_exact_exchange": 0.243, "orbitals_of_the_edges_r2scan": {"valence": {"O 2p": 0.925, "In 4d": 0.06, "Y 4d": 0.013}, "conduction": {"O 2s": 0.276, "O 2p": 0.135, "In 5s": 0.304, "Al 3s": 0.027, "Y 4s": 0.011, "Y 5s": 0.24, "Y 4d": 0.006}}, "gap_eV": {"r²SCAN": 3.791, "HSE06": 4.674, "dielectric-dependent hybrid": 5.339, "that hybrid with spin–orbit coupling": 5.338}, "structure_before_relaxing_A": {"symbols": ["O", "O", "O", "O", "O", "O", "O", "O", "O", "O", "O", "O", "In", "In", "In", "Al", "Y", "Y", "Y", "Y"], "cell": [[5.524, 0.0, 0.0], [0.0, 5.524, 0.0], [0.0, 0.0, 7.909714]], "positions": [[1.2429, 1.5191, -0.197741], [4.0049, 1.2429, 0.197741], [1.5191, 4.2811, -0.197741], [4.2811, 4.0049, 0.197741], [0.276203, 0.0, 1.977429], [2.485797, 2.762, 1.977429], [1.2429, 1.5191, 4.152598], [4.0049, 1.2429, 3.757116], [1.5191, 4.2811, 4.152598], [4.2811, 4.0049, 3.757116], [-0.276203, 0.0, 5.932286], [3.038203, 2.762, 5.932286], [0.0, 0.0, 0.0], [2.762, 2.762, 0.0], [0.0, 0.0, 3.954857], [2.762, 2.762, 3.954857], [2.762, 0.0, 1.977429], [0.0, 2.762, 1.977429], [2.762, 0.0, 5.932286], [0.0, 2.762, 5.932286]]}, "structure_after_relaxing_A": {"symbols": ["O", "O", "O", "O", "O", "O", "O", "O", "O", "O", "O", "O", "In", "In", "In", "Al", "Y", "Y", "Y", "Y"], "cell": [[5.524, 0.0, 0.0], [0.0, 5.524, 0.0], [0.042744, 0.084085, 8.047312]], "positions": [[1.113105, 1.764812, 7.373992], [3.83014, 1.082242, 0.655655], [1.736604, 4.525843, 7.391657], [4.453638, 3.843273, 0.67332], [0.738979, 0.342638, 2.027898], [2.065135, 3.074713, 2.157165], [1.226812, 1.784045, 4.493647], [3.769686, 1.210421, 3.548792], [1.797058, 4.397664, 4.498521], [4.339932, 3.82404, 3.553665], [4.827765, -0.258553, 6.019414], [3.501609, 2.533372, 5.890147], [0.0, 0.0, -0.0], [2.762, 2.762, 0.0], [0.021372, 0.042043, 4.023656], [2.783372, 2.804043, 4.023656], [2.874728, -0.317262, 2.126722], [-0.106303, 2.48046, 2.112291], [2.692016, 0.401347, 5.92059], [0.149047, 3.127625, 5.935021]]}}, {"material": "KNbO₃", "is_an_ordered_model_of_an_alloy": false, "strains_along_the_cell_vectors_in_the_plane_percent": [-2.26, -2.26], "principal_strains_in_the_plane_percent": [-2.26, -2.26], "strain_along_the_growth_percent": 0.91, "mean_bonds_A": {"Nb–O": 1.974}, "mean_B_O_B_angles_degrees": {"in the plane": 179.7, "across the plane": 179.9}, "electronic_permittivity_r2scan": 5.63, "share_of_exact_exchange": 0.178, "orbitals_of_the_edges_r2scan": {"valence": {"O 2p": 0.999}, "conduction": {"Nb 4d": 1.0}}, "gap_eV": {"r²SCAN": 2.002, "HSE06": 2.894, "dielectric-dependent hybrid": 3.028, "that hybrid with spin–orbit coupling": 2.983}, "structure_before_relaxing_A": {"symbols": ["O", "O", "O", "O", "O", "O", "O", "O", "O", "O", "O", "O", "Nb", "Nb", "Nb", "Nb", "K", "K", "K", "K"], "cell": [[5.524, 0.0, 0.0], [0.0, 5.524, 0.0], [0.0, 0.0, 8.102603]], "positions": [[1.2429, 1.5191, -0.202594], [4.0049, 1.2429, 0.202594], [1.5191, 4.2811, -0.202594], [4.2811, 4.0049, 0.202594], [0.276161, 0.0, 2.025651], [2.485839, 2.762, 2.025651], [1.2429, 1.5191, 4.253895], [4.0049, 1.2429, 3.848708], [1.5191, 4.2811, 4.253895], [4.2811, 4.0049, 3.848708], [-0.276161, 0.0, 6.076952], [3.038161, 2.762, 6.076952], [0.0, 0.0, 0.0], [2.762, 2.762, 0.0], [0.0, 0.0, 4.051302], [2.762, 2.762, 4.051302], [2.762, 0.0, 2.025651], [0.0, 2.762, 2.025651], [2.762, 0.0, 6.076952], [0.0, 2.762, 6.076952]]}, "structure_after_relaxing_A": {"symbols": ["O", "O", "O", "O", "O", "O", "O", "O", "O", "O", "O", "O", "Nb", "Nb", "Nb", "Nb", "K", "K", "K", "K"], "cell": [[5.524, 0.0, 0.0], [0.0, 5.524, 0.0], [0.0, 0.0, 8.064634]], "positions": [[1.378053, 1.383935, 8.0637], [4.140053, 1.378065, 0.000934], [1.383947, 4.145935, 8.0637], [4.145947, 4.140065, 0.000934], [0.001094, 0.00026, 2.016159], [2.760906, 2.76226, 2.016159], [1.378053, 1.383935, 4.033251], [4.140053, 1.378065, 4.031383], [1.383947, 4.145935, 4.033251], [4.145947, 4.140065, 4.031383], [5.522906, -0.00026, 6.048476], [2.763094, 2.76174, 6.048476], [0.0, -0.0, 0.0], [2.762, 2.762, 0.0], [0.0, -0.0, 4.032317], [2.762, 2.762, 4.032317], [2.762119, 2.6e-05, 2.016159], [-0.000119, 2.762026, 2.016159], [2.761881, -2.6e-05, 6.048476], [0.000119, 2.761974, 6.048476]]}}], "superlattice": {"thicknesses_A": {"KNbO₃": 22.2, "YAl₀.₂₅In₀.₇₅O₃": 26.2}, "atoms_held": [1, 3, 6, 8, 11, 14, 17, 20, 23, 26, 29, 31, 34, 36, 39, 42, 45, 48, 51, 53, 56, 59, 63, 66, 70, 73, 76, 79, 82, 85, 89, 92, 95, 98, 102, 105, 108, 111, 115, 118], "structure_before_relaxing_A": {"symbols": ["O", "O", "O", "O", "O", "O", "O", "O", "O", "O", "O", "O", "O", "O", "O", "O", "O", "O", "O", "O", "O", "O", "O", "O", "O", "O", "O", "O", "O", "O", "O", "O", "O", "Nb", "Nb", "Nb", "Nb", "Nb", "Nb", "Nb", "Nb", "Nb", "Nb", "Nb", "K", "K", "K", "K", "K", "K", "K", "K", "K", "K", "K", "O", "O", "O", "O", "O", "O", "O", "O", "O", "O", "O", "O", "O", "O", "O", "O", "O", "O", "O", "O", "O", "O", "O", "O", "O", "O", "O", "O", "O", "O", "O", "O", "O", "O", "O", "O", "O", "O", "O", "In", "In", "In", "In", "In", "In", "In", "In", "In", "In", "Al", "Al", "Al", "Y", "Y", "Y", "Y", "Y", "Y", "Y", "Y", "Y", "Y", "Y", "Y", "Y"], "cell": [[5.524, 0.0, 0.0], [0.0, 5.524, 0.0], [0.138918, 0.273276, 48.331508]], "positions": [[1.516971, 1.657211, 48.330573], [1.378053, 1.383935, 8.0637], [1.378053, 1.383935, 16.128334], [4.140053, 1.378065, 8.065568], [4.140053, 1.378065, 16.130202], [1.522865, 4.419211, 48.330573], [1.383947, 4.145935, 8.0637], [1.383947, 4.145935, 16.128334], [4.145947, 4.140065, 8.065568], [4.145947, 4.140065, 16.130202], [5.525094, 5.52426, 2.016159], [5.525094, 5.52426, 10.080793], [5.525094, 5.52426, 18.145427], [2.760906, 2.76226, 2.016159], [2.760906, 2.76226, 10.080793], [2.760906, 2.76226, 18.145427], [1.378053, 1.383935, 4.033251], [1.378053, 1.383935, 12.097885], [1.378053, 1.383935, 20.162519], [4.140053, 1.378065, 4.031383], [4.140053, 1.378065, 12.096017], [4.140053, 1.378065, 20.160651], [1.383947, 4.145935, 4.033251], [1.383947, 4.145935, 12.097885], [1.383947, 4.145935, 20.162519], [4.145947, 4.140065, 4.031383], [4.145947, 4.140065, 12.096017], [4.145947, 4.140065, 20.160651], [5.522906, 5.52374, 6.048476], [5.522906, 5.52374, 14.11311], [2.763094, 2.76174, 6.048476], [2.763094, 2.76174, 14.11311], [2.763094, 2.76174, 22.177744], [0.0, 0.0, -0.0], [5.524, 5.524, 8.064634], [5.524, 5.524, 16.129268], [2.762, 2.762, 8.064634], [2.762, 2.762, 16.129268], [5.524, 5.524, 4.032317], [5.524, 5.524, 12.096951], [5.524, 5.524, 20.161585], [2.762, 2.762, 4.032317], [2.762, 2.762, 12.096951], [2.762, 2.762, 20.161585], [2.762119, 5.524026, 2.016159], [2.762119, 5.524026, 10.080793], [2.762119, 5.524026, 18.145427], [5.523881, 2.762026, 2.016159], [5.523881, 2.762026, 10.080793], [5.523881, 2.762026, 18.145427], [2.761881, 5.523974, 6.048476], [2.761881, 5.523974, 14.11311], [5.524119, 2.761974, 6.048476], [5.524119, 2.761974, 14.11311], [5.524119, 2.761974, 22.177744], [1.081047, 1.701748, 23.516251], [1.123791, 1.785833, 31.563563], [1.166535, 1.869918, 39.610875], [3.840826, 1.103263, 24.845226], [3.88357, 1.187348, 32.892538], [3.926314, 1.271433, 40.93985], [3.83014, 1.082242, 0.655655], [1.704546, 4.462779, 23.533916], [1.74729, 4.546864, 31.581228], [1.790034, 4.630949, 39.62854], [4.464324, 3.864294, 24.862891], [4.507068, 3.948379, 32.910203], [4.549812, 4.032464, 40.957515], [4.453638, 3.843273, 0.67332], [0.749665, 0.363659, 26.217469], [0.792409, 0.447744, 34.264781], [0.835153, 0.531829, 42.312093], [2.075821, 3.095734, 26.346736], [2.118565, 3.179819, 34.394048], [2.161309, 3.263904, 42.44136], [1.237498, 1.805066, 28.683218], [1.280242, 1.889151, 36.73053], [1.322986, 1.973236, 44.777842], [3.780372, 1.231442, 27.738363], [3.823116, 1.315527, 35.785675], [3.86586, 1.399612, 43.832987], [1.807744, 4.418685, 28.688092], [1.850488, 4.50277, 36.735404], [1.893232, 4.586855, 44.782716], [4.350618, 3.845061, 27.743236], [4.393362, 3.929146, 35.790548], [4.436106, 4.013231, 43.83786], [4.795707, 5.202383, 22.161673], [4.838451, 5.286468, 30.208985], [4.881195, 5.370553, 38.256297], [4.923939, 5.454638, 46.303609], [3.512295, 2.554393, 30.079718], [3.555039, 2.638478, 38.12703], [3.597783, 2.722563, 46.174342], [5.534686, 5.545021, 24.189571], [5.57743, 5.629106, 32.236883], [5.620174, 5.713191, 40.284195], [2.772686, 2.783021, 24.189571], [2.81543, 2.867106, 32.236883], [2.858174, 2.951191, 40.284195], [2.762, 2.762, -0.0], [5.556058, 5.587064, 28.213227], [5.598802, 5.671149, 36.260539], [5.641546, 5.755234, 44.307851], [2.794058, 2.825064, 28.213227], [2.836802, 2.909149, 36.260539], [2.879546, 2.993234, 44.307851], [2.885414, 5.227759, 26.316293], [2.928158, 5.311844, 34.363605], [2.970902, 5.395929, 42.410917], [5.428383, 2.501481, 26.301862], [5.471127, 2.585566, 34.349174], [5.513871, 2.669651, 42.396486], [2.659958, 0.338283, 22.062849], [2.702702, 0.422368, 30.110161], [2.745446, 0.506453, 38.157473], [2.78819, 0.590538, 46.204785], [0.159733, 3.148646, 30.124592], [0.202477, 3.232731, 38.171904], [0.245221, 3.316816, 46.219216]]}, "structure_after_relaxing_A": {"symbols": ["O", "O", "O", "O", "O", "O", "O", "O", "O", "O", "O", "O", "O", "O", "O", "O", "O", "O", "O", "O", "O", "O", "O", "O", "O", "O", "O", "O", "O", "O", "O", "O", "O", "Nb", "Nb", "Nb", "Nb", "Nb", "Nb", "Nb", "Nb", "Nb", "Nb", "Nb", "K", "K", "K", "K", "K", "K", "K", "K", "K", "K", "K", "O", "O", "O", "O", "O", "O", "O", "O", "O", "O", "O", "O", "O", "O", "O", "O", "O", "O", "O", "O", "O", "O", "O", "O", "O", "O", "O", "O", "O", "O", "O", "O", "O", "O", "O", "O", "O", "O", "O", "In", "In", "In", "In", "In", "In", "In", "In", "In", "In", "Al", "Al", "Al", "Y", "Y", "Y", "Y", "Y", "Y", "Y", "Y", "Y", "Y", "Y", "Y", "Y"], "cell": [[5.524, 0.0, 0.0], [0.0, 5.524, 0.0], [0.138918, 0.273276, 48.331508]], "positions": [[1.181295, 1.810204, 47.723219], [1.378053, 1.383935, 8.0637], [1.400134, 1.362869, 16.089472], [4.140053, 1.378065, 8.065568], [4.153826, 1.392472, 16.157921], [1.706456, 4.718618, 47.705431], [1.383947, 4.145935, 8.0637], [1.378522, 4.145379, 16.07746], [4.145947, 4.140065, 8.065568], [4.151315, 4.137388, 16.142978], [5.635241, 5.535499, 1.918724], [5.525094, 5.52426, 10.080793], [5.614179, 5.521038, 18.136414], [2.666908, 2.759681, 2.077509], [2.760906, 2.76226, 10.080793], [2.640662, 2.805738, 18.127757], [1.361048, 1.361683, 4.069011], [1.378053, 1.383935, 12.097885], [1.266909, 1.508133, 20.329225], [4.134557, 1.351343, 3.999001], [4.140053, 1.378065, 12.096017], [3.950228, 1.229318, 19.940124], [1.344802, 4.120432, 4.064905], [1.383947, 4.145935, 12.097885], [1.619345, 4.429452, 20.49633], [4.128622, 4.15233, 3.998422], [4.145947, 4.140065, 12.096017], [4.34396, 3.982664, 19.96784], [5.505446, 5.516729, 6.040302], [5.522906, 5.52374, 14.11311], [2.772056, 2.757625, 6.070062], [2.763094, 2.76174, 14.11311], [3.116354, 2.59259, 21.986122], [-0.098023, -0.018133, -0.004686], [5.524, 5.524, 8.064634], [5.488755, 5.536734, 16.119842], [2.762, 2.762, 8.064634], [2.712913, 2.779422, 16.121516], [5.562557, 5.502541, 4.088379], [5.524, 5.524, 12.096951], [5.431163, 5.642716, 20.152757], [2.792655, 2.740255, 3.973248], [2.762, 2.762, 12.096951], [2.782246, 2.91288, 20.161386], [2.757281, 5.480073, 2.055846], [2.762119, 5.524026, 10.080793], [2.726168, 5.546083, 18.068293], [5.530357, 2.710744, 2.066118], [5.523881, 2.762026, 10.080793], [5.50569, 2.755655, 18.068415], [2.76939, 5.515935, 6.054432], [2.761881, 5.523974, 14.11311], [5.527546, 2.752909, 6.05581], [5.524119, 2.761974, 14.11311], [5.577672, 2.983172, 22.233641], [1.37351, 1.50268, 23.602008], [1.123791, 1.785833, 31.563563], [1.173137, 1.873856, 39.60363], [4.035986, 1.135858, 24.875148], [3.88357, 1.187348, 32.892538], [3.941189, 1.294214, 40.946934], [3.802875, 0.935926, -0.030365], [1.989717, 4.540169, 23.783088], [1.74729, 4.546864, 31.581228], [1.788471, 4.633324, 39.625122], [4.565512, 3.85921, 24.901317], [4.507068, 3.948379, 32.910203], [4.539917, 4.05521, 40.966537], [4.615765, 3.763774, -0.002763], [0.822331, 0.351425, 26.283581], [0.792409, 0.447744, 34.264781], [0.858553, 0.556189, 42.282192], [2.133797, 3.084514, 26.407793], [2.118565, 3.179819, 34.394048], [2.155458, 3.278257, 42.441314], [1.25128, 1.805636, 28.700484], [1.280242, 1.889151, 36.73053], [1.301984, 1.992816, 44.783498], [3.808262, 1.223347, 27.751197], [3.823116, 1.315527, 35.785675], [3.863668, 1.405029, 43.835924], [1.823632, 4.403778, 28.727315], [1.850488, 4.50277, 36.735404], [1.905923, 4.614931, 44.771864], [4.379574, 3.839835, 27.774737], [4.393362, 3.929146, 35.790548], [4.447393, 4.024045, 43.844282], [4.963225, 5.551093, 22.061949], [4.841625, 5.283057, 30.224401], [4.881195, 5.370553, 38.256297], [5.03439, 5.538674, 46.250781], [3.524879, 2.549015, 30.092982], [3.555039, 2.638478, 38.12703], [3.49526, 2.790827, 46.098896], [5.669551, 5.489071, 24.243158], [5.57743, 5.629106, 32.236883], [5.622537, 5.722311, 40.274974], [2.820645, 2.748603, 24.346999], [2.81543, 2.867106, 32.236883], [2.857368, 2.958745, 40.282288], [2.759289, 2.797462, -0.096172], [5.584755, 5.574636, 28.242794], [5.598802, 5.671149, 36.260539], [5.681381, 5.763178, 44.258458], [2.821867, 2.827445, 28.246431], [2.836802, 2.909149, 36.260539], [2.841671, 3.011555, 44.291475], [2.950569, 5.23052, 26.287552], [2.928158, 5.311844, 34.363605], [2.987591, 5.406844, 42.409768], [5.479294, 2.478246, 26.372872], [5.471127, 2.585566, 34.349174], [5.502021, 2.681221, 42.395748], [2.662879, 0.338704, 22.192211], [2.713912, 0.418478, 30.119412], [2.745446, 0.506453, 38.157473], [2.830628, 0.60567, 46.197865], [0.171269, 3.149671, 30.134729], [0.202477, 3.232731, 38.171904], [0.157642, 3.318716, 46.226585]]}}, "run_times": ["r²SCAN relaxation of a strained layer in the DFT code, 4 runs (20 atoms): 18 to 73 s each on 16 vCPUs (AMD EPYC).", "r²SCAN bands and permittivity of a strained layer in the DFT code, 2 runs (20 atoms): 98 to 104 s each on 16 vCPUs (AMD EPYC, Intel Xeon).", "r²SCAN, HSE06, dielectric-dependent hybrid and spin–orbit levels of a strained layer in the DFT code, 2 runs (20 atoms): 104 to 174 s each on 16 vCPUs (AMD EPYC).", "r²SCAN relaxation of the superlattice (120 atoms): 240 s on 16 vCPUs (AMD EPYC)."]}